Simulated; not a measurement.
{"formula": "Cu3Sn", "space_group": "Pmmn", "property": "surface energy and work function", "of": {"face": "(1 0 0)", "termination": "Cu3Sn, with Cu3Sn at 2.14 Å beneath it as cut"}, "method": {"name": "r²SCAN on a slab", "program": "dft", "known_error": "In our r²SCAN tests, work functions were 0.2 eV too low on average and up to 0.7 (37 faces of 16 crystals), and five elements' mean surface energies within 21% of measurement; compounds' are untested."}, "notes": ["The surface stress is rough: in our test on one face of a metal, it went from 0.8 to 1.9 N/m with the mesh and the thickness.", "The cut breaks 22.9 Cu–Cu (2.61 to 2.62 Å) and 22.9 Cu–Sn (2.70 to 2.75 Å) bonds per nm², for the two new faces together.", "The slab is bare and stoichiometric. A learned potential (PET-OMat) chose its cut and starting positions, from which r²SCAN relaxed it. A reconstruction may have been missed, and no other thickness was tried.", "The values leave out spin–orbit coupling.", "The remaining notes are on the crystal's structure and ground state.", "r²SCAN puts grey tin, the reference for Sn, about 0.1 eV per atom too far below white tin, the metal (against the real difference in Mehl et al., arXiv:2010.07168). So a metal's formation energy can be about 0.1 eV too high for each Sn atom, as our fit to measured intermetallics also finds, with a wide scatter. That changes its energy above the hull only where elemental Sn is a competing phase."], "caution": "The crystal's structure or ground state is in some doubt; see the notes after the results.", "values": {"surface_energy_J_per_m2": 1.0, "work_function_eV": 4.66, "tensile_surface_stress_averaged_over_directions_N_per_m": 3.4, "outer_atoms_move_out_from_slab_middle_A": {"Cu": -0.07, "Sn": 0.24}}, "structure": {"origin_choice": 2, "cell": {"a": 4.288, "b": 5.46, "c": 4.792}, "sites": [["Cu", "2a", 0.25, 0.25, 0.201], ["Cu", "4e", 0.25, 0.503, 0.6553], ["Sn", "2b", 0.25, 0.75, 0.1578]], "relaxed_in": "r²SCAN", "starting_structure": "a calculated one from the Materials Project", "slab": {"atoms": 24, "thickness_A": 12.9, "surface_cell": {"a": 4.79, "b": 5.46, "gamma": 90.0}}}, "ground_state": {"method": "r²SCAN", "program": "dft", "energy_above_hull_meV_per_atom": 32, "magnetic_order": "none"}, "notes_on_the_results": {"notes": ["The remaining notes are on the crystal's structure and ground state.", "Another structure of this formula, one from the Materials Project in space group P6_3/mmc, lies 5 meV per atom below the crystal."]}, "run_times": {"this_property": ["The learned potential PET-OMat, first guess at the structure, which DFT may not use (8 atoms): 9 s on 4 vCPUs (Intel Xeon).", "The learned potential PET-OMat, screening and relaxations of candidate slabs, 3 runs (at most 112 atoms): from 25 s (1 face) to 2.4 min (12 faces) on 16 vCPUs (AMD EPYC), summing to 3.7 min.", "r²SCAN relaxation in a fixed cell (24 atoms, 63 k-points, cell with vacuum, 4 steps): 1.7 min on 4 vCPUs (AMD EPYC).", "r²SCAN relaxation in a fixed cell, 4 runs (cell with vacuum): from 20 s (24 atoms, 56 k-points, 4 steps) to 2.1 min (48 atoms, 36 k-points, 5 steps) on 16 vCPUs (AMD EPYC), summing to 4.7 min.", "r²SCAN single point, 3 runs: from 26 s (8 atoms, 1,920 k-points) to 2.0 min (24 atoms, 130 k-points, cell with vacuum) on 4 vCPUs (Intel Xeon 6975P-C), summing to 2.9 min.", "r²SCAN single point, 6 runs: from 14 s (8 atoms, 1,872 k-points) to 2.4 min (48 atoms, 78 k-points, cell with vacuum) on 16 vCPUs (AMD EPYC), summing to 6.5 min.", "Together these used 4.3 vCPU-hours.", "These runs were for 5 cuts of its faces together."]}}